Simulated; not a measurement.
{"formula": "K2F3", "space_group": "Imma", "property": "magnetic ground state among collinear orders", "method": {"name": "r²SCAN", "program": "dft", "known_error": "On insulators without a U in our tests, it told rightly whether a magnet has a net moment or is an antiferromagnet in 124 of 135, missed measured ordered moments by 0.4 μB on average, and gave an order to 9 of 22 that really have none. Its competing phases and elements may have used any of our builds. Put on one zero, their energies agreed within 0.13 meV per atom in nine of ten, but about one magnetic run in fifty ended in another state."}, "notes": ["The moments are spins alone, and a site's is that within a sphere whose radius is about 0.4 of its atom's shortest bond.", "A label such as F2 counts that element's sites, in the structure's order.", "Where the moments lie on non-metals, the gap in r²SCAN can be far narrower than a hybrid functional's."], "caution": "Some of these results are doubtful; see the notes after them.", "values": {"magnetic_order": "ferromagnetic", "kind_of_order_is_decided_in_this_method": false, "net_moment_μB_per_formula_unit": 1.0, "magnetisation_T": 0.12, "site_moments_μB": {"F2": 0.48}}, "structure": {"cell": {"a": 5.209, "b": 10.115, "c": 7.341}, "sites": [["K", "4a", 0, 0, 0], ["K", "4e", 0, 0.25, 0.4317], ["F", "4e", 0, 0.25, 0.0781], ["F", "8h", 0, 0.0218, 0.6293]], "relaxed_in": "r²SCAN", "starting_structure": "a calculated one from the Alexandria database"}, "ground_state": {"method": "r²SCAN", "program": "dft", "energy_above_hull_meV_per_atom": 21}, "notes_on_the_results": {"notes": ["The lowest orders that were compared lie within 1 meV per magnetic atom of each other, so in this method the crystal would order only below about 10 K, if at all, unless other pairs of spins couple more strongly.", "The magnetic order is undecided, since the lowest states are too close to rank with confidence. One of them has opposed spins and no net moment, and the values are for another.", "This is the lowest state found from 17 collinear starts. With the full k-points, and relaxed only where that promised a gain, the best other state, in which the share of F2–F2 pairs that are opposed is half at 3.15 Å and all at 4.62 Å, lies within 0.1 meV per magnetic atom of it. The atoms that count as magnetic here are 2/3 of the F."]}}